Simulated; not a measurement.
{"formula": "Cu2Te2O5Cl2", "space_group": "P-4", "property": "Bader charges", "method": {"name": "r²SCAN+U (U = 3 eV on Cu), with Bader's analysis of the density", "program": "our DFT code", "known_error": "In our tests on over 100 crystals, our DFT code's and VASP's mean charges of an element differed by 0.01 e in the median, and by about 0.3 e at most, in perchlorates, where our DFT code's match a calculation with all the electrons."}, "notes": ["A Bader charge is not an oxidation state: in a salt it's usually smaller, and in an alloy it also counts how the atoms share the space.", "Our own script averages the atoms' charges, and gives any maximum of the density on a bond between two like atoms of a non-metal or metalloid to those atoms.", "The values leave out spin–orbit coupling.", "The remaining notes are on the crystal's structure and ground state.", "In our tests on ten oxides and oxychlorides of divalent Cu, the gap in r²SCAN with a U missed measured ones by 0.4 eV on average, and was from 1.0 too narrow to 0.4 too wide.", "r²SCAN+U can choose the wrong magnetic order, or give one to a crystal that really has none."], "structure": {"cell": {"a": 7.697, "c": 6.335}, "sites": [["Cu", "4h", 0.0426, 0.2273, 0.1549], ["Te", "4h", 0.1448, 0.3251, 0.6389], ["Cl", "4h", 0.2696, 0.405, 0.185], ["O", "2g", 0, 0.5, 0.7724], ["O", "4h", 0.0306, 0.7339, 0.4449], ["O", "4h", 0.0783, 0.1678, 0.857]], "relaxed_in": "r²SCAN+U (U = 3 eV on Cu)", "starting_structure": "a measured one from the Crystallography Open Database"}, "values": {"mean_charges_e": {"Cu": 1.19, "Te": 2.42, "Cl": -0.62, "O": -1.2}, "mean_basin_volumes_Å3": {"Cu": 11.2, "Te": 18.7, "Cl": 30.0, "O": 13.4}}, "ground_state": {"method": "r²SCAN+U", "program": "our DFT code", "energy_above_hull_meV_per_atom": 0, "magnetic_order": "antiferromagnetic"}, "run_times": {"this_property": ["Our DFT code, r²SCAN+U single point with Bader charges (44 atoms, 64 k-points, spin-polarised): 2.4 min on 16 vCPUs (AMD EPYC)."]}}